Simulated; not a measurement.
{"formula": "LaMoB3", "space_group": "P2_1/m", "property": "optical response and colour of a metal", "method": {"name": "r²SCAN", "program": "dft", "known_error": "In our tests on 21 metals, its reflectance near 633 nm missed the measured one by 4 percentage points in the median, but by 19 to 28 in copper, TiN and AuAl₂, and in an earlier test by 38 in VN."}, "notes": ["The spectrum is that of independent particles, without local fields or spin–orbit coupling. The free electrons' damping isn't calculated, but taken as 0.1 eV. The transitions between bands are smeared by 0.1 eV, and their lifetimes, which would smooth peaks and dips, are left out.", "A reflectance is a flat surface's at normal incidence, and the colour is that of its mirror reflection in daylight. They and ε are means over polarisations. The film is free-standing and has that mean ε, and the sunlight is AM1.5G. The sphere is far smaller than the wavelength, and a value for a range is a mean over photon energy.", "r²SCAN misplaces the f levels of La, so the transitions from or to them are unreliable.", "The lowest plasmon is taken as the first energy at which ε₁ rises through zero with an ε₂ under 2, or under 5 if that zero is sharp. The strongest peak of energy loss can lie far higher. Over 8 eV ε₁ often grazes zero, so the plasmon can be many eV wide, and another zero could have counted. Its energy hasn't been tested against measurement."], "structure": {"cell": {"a": 5.671, "b": 3.175, "c": 7.051, "beta": 105.76}, "sites": [["La", "2e", 0.1507, 0.25, 0.1931], ["Mo", "2e", 0.3216, 0.25, 0.7091], ["B", "2e", 0.5633, 0.25, 0.0321], ["B", "2e", 0.5872, 0.25, 0.506], ["B", "2e", 0.9185, 0.25, 0.5056]], "relaxed_in": "r²SCAN", "starting_structure": "a guess, made by putting other elements into another crystal's structure, and relaxing or resizing it with learned potentials"}, "values": {"unscreened_plasma_energy_of_free_electrons_eV": 3.28, "least_unscreened_plasma_energy_over_polarisations_eV": 2.57, "polarisation_of_plasmon_and_onset": "in the direction in which the crystal conducts best", "lowest_plasmon_eV": 16.49, "interband_onset_eV": null, "reflectance_percent": {"450 nm": 50, "550 nm": 50, "633 nm": 53, "650 nm": 54}, "permittivity_at_633_nm": {"ε1": -0.09, "ε2": 19}, "interband_ε2": {"0.5 eV": 77, "0.75 eV": 63, "1 eV": 43, "1.25 eV": 37, "1.5 eV": 26, "2 eV": 18, "3 eV": 16, "5 eV": 10}, "plasmonic_quality_−ε1/ε2_at_633_nm": 0.0, "colour_CIELAB": {"L*": 76, "a*": 1, "b*": 0, "C*": 1}, "sunlight_absorbed_by_an_opaque_piece_percent": 42, "daylight_through_a_10_nm_film_percent": 24, "width_of_hyperbolic_range_eV": 0.0, "absorption_of_a_small_sphere_in_water_um2_per_um3": {"400 to 700 nm": 14, "700 to 1350 nm": 4.9}, "mean_interband_ε2_from_800_to_2500_nm": 47}, "ground_state": {"method": "r²SCAN", "program": "dft", "energy_above_hull_meV_per_atom": 73, "magnetic_order": "none"}, "notes_on_the_results": {"notes": ["The free electrons' plasma energy is 3.28 eV (3.7 along b, 3.5 at 36° from a and 2.6 at 20° from c). The plasmon is given for light polarised in the direction in which the crystal conducts best. That polarisation's ε₁ first rises through zero at 1.51 eV, but with an ε₂ of 22 that is too damped to count as a plasmon. The lowest zero that is sharp, or has little loss, is the plasmon at 16.49 eV.", "For light polarised in the direction in which the crystal conducts best, the ε₂ of the transitions between bands is already over 1 at 0.3 eV, the lowest energy that is looked at, so no onset is given. A clear window, in which it stays under 1 just above the plasmon, is looked for only where the plasmon lies under 5 eV.", "At 633 nm, by axis, ε is −4.4 + 18i at 19° from c, 0.56 + 18i at 35° from a and 3.6 + 20i along b. Depending on the polarisation, the reflectance runs from 51 to 57%, a contrast of 6 points.", "The absorption of a small sphere of it in water has no strong, clear peak between 0.5 and 5 eV, but rises to 48 μm² per μm³ by 5 eV. The sphere's plasmon needs ε₁ near −3.5 and a small ε₂.", "From 2.82 eV to 7.44 eV, ε₁ is negative for one polarisation and positive for another, and that is the widest of several such stretches. But to count as hyperbolic it has to be larger in size than ε₂ in both, and no such range is 0.05 eV wide. Within that stretch it comes nearest at 5.93 eV, where ε is −2.1 + 10i along b and 1.7 + 8.7i at 27° from a."]}, "run_times": {"this_property": ["r²SCAN single point with independent-particle optics (10 atoms, 480 k-points, 240-point k-mesh for the optics, 109 bands, k·p interpolation between the k-points): 86 s on 4 vCPUs (AMD EPYC)."]}}